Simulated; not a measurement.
{"compound": "Sr(diglyme)(C2H12B2N)2", "formula": "C10H38B4N2O3Sr", "g_per_mol": 365.3, "ligands_with_charges_guessed_from_their_bond_lengths": {"diglyme": "COCCOCCOC, bound by 3 O in the start", "C2H12B2N": "[BH3-][N+]([BH3-])(C)C, bound by 2 B and 4 H in the start"}, "crystal": "This packing is hypothetical. The start is the measured structure of Ca(diglyme)(C2H12B2N)2 (at 193 K, Dunbar and Girolami, 2014, doi:10.1021/ic402237b; COD 4337169), with its Ca replaced by Sr. A real crystal of the compound, if there is one, may pack or join in another way, which would probably make it less volatile. As it's used here, it's in Pnma and is made of molecules, with 4 C10H38B4N2O3Sr in a primitive cell.", "method": "Plane-wave PAW DFT in VASP 6.6.1, at 520 eV, without spin–orbit coupling. rev-vdW-DF2 relaxed the crystal, with its cell and in its starting symmetry unless a mode at Γ proved clearly unstable, and the free molecule. r²SCAN-D4, r²SCAN+rVV10 and, in all but the dearest crystals, PBE0-D4 are single points on those structures. The compound is taken to stay this crystal and to evaporate whole: melting, other crystal forms, the loss of a ligand and decomposition weren't calculated, so a value doesn't show that it can be sublimed. Each molecule is in a cube that keeps it over 9 Å from its images, with a dipole correction. The crystal's k-mesh is 2×2×1 for its energies, in a primitive cell of 10.2×11.1×18.4 Å, and repeats over at least 10.5 Å for its relaxation. PBE0's exact exchange is cut off at 7 Å in both phases. No larger or smaller molecule was tried in the vapour. Its vibrations weren't calculated, so it has no vapour pressure, and the crystal's stability is untested.", "known_errors": ["In a check against measurements, rev-vdW-DF2 met our marks for enthalpies and temperatures, but missed our mark for changes between like compounds. They're mostly halides, carbonyls, cyclopentadienyls and β-diketonates, with no amide or alkoxide. Some vibrations, single points and gases' shapes were redone after its first scores.", "On 69 measured crystals the enthalpy's mean error was 13% in rev-vdW-DF2, 13% in r²SCAN-D4, 19% in r²SCAN+rVV10 and 11% in PBE0-D4, with biases of +8%, +3%, +17% and +3%. Part of that is the measurements', as two of one compound differ by 13% on average, in the 39 that have several. In rev-vdW-DF2 the change between 92 like pairs was off by 14 kJ/mol (81% of its mean size), with the right sign in 40 of the 53 changes of 10 kJ/mol or more.", "On 29, the kelvins at which a measured pressure is reached were off by 8%, 12%, 8% and 12%, in that order of methods, and the pressures by a mean 1.0, 1.6, 1.0 and 1.7 powers of ten. For the 16 metal-organics, hypothetical packings included, log10 of the calculated pressure over the measured one averaged +1.2, +1.9, +0.1 and +2.4, and 9 M(acac)3's entropies of sublimation were 12 to 20% too high, which r²SCAN+rVV10's high enthalpies offset.", "Hypothetical packings were off by 24% in 25 enthalpies and 15% in 6 temperatures, in rev-vdW-DF2. The worst temperature, ZrBr4's, was off by -44%.", "A second DFT program, our DFT code, repeated 44 early crystals' static energies on the same structures. It differed by a mean 1.5% in r²SCAN+rVV10, but was always lower in rev-vdW-DF2: by 4 to 7% for compounds with carbon, and by up to 18% for halides.", "In small crystals, 680 eV (six tested) or finer grids (five) moved the static energies by 0.6% at most. Another 3 Å on the least vacuum and the mesh's least repeat (eleven) moved them by up to 0.3%, or 2% in SbI3. A larger cell for the vibrations moved six crystals' entropies by up to 1.6%, and their lowest optical modes by up to 7%, but in 39 whose first cell had forces of over 0.04 eV/Å it moved the entropy by up to 6%, and in 17 of those a low mode by 10 to 58%. ", "For a random 30 early molecules of over 35 atoms, a longer search of the gas's shapes, from another seed, gained at most 0.6 kJ/mol (0.3% of the static energy). "], "spin": {"net_unpaired_electrons": "0", "about": "No other spin of the crystal's own molecule was calculated."}, "sublimation": [{"change": "Sr(diglyme)(C2H12B2N)2, crystal → Sr(diglyme)(C2H12B2N)2, gas", "static_energy_kJ_per_mol": {"rev-vdW-DF2": 151.3, "r²SCAN-D4": 128.6, "r²SCAN+rVV10": 146.0, "PBE0-D4": 128.1, "range": "23.2 kJ/mol, 17% of their mean size"}, "enthalpy_at_298_K_kJ_per_mol_guessed_as_2RT_less": {"rev-vdW-DF2": 146.4, "r²SCAN-D4": 123.6, "r²SCAN+rVV10": 141.0, "PBE0-D4": 123.1, "range": "23.3 kJ/mol, 17% of their mean size"}}], "parts_of_the_first_static_energy_kJ_per_mol": {"parting_the_rigid_molecules_in_rev-vdW-DF2": 160.0, "their_relaxing_in_the_gas_in_rev-vdW-DF2": -8.7, "the_D4_term_of_r²SCAN-D4": 68.7, "the_D4_term_of_PBE0-D4": 106.9}, "in_rev-vdW-DF2": {"mean_bonds_Å": {"relaxed_crystal": {"Sr–O": 2.595, "Sr–B": 2.977}, "gas": {"Sr–O": 2.642, "Sr–B": 2.949}}, "crystal": {"density_g_per_cm3": 1.163, "short_contacts_between_molecules_Å": {"H···H": 2.03, "B···H": 2.74, "C···H": 2.85}, "space_group": "Pnma", "hall_symbol": "-P 2ac 2n", "cell_Å_and_degrees": [10.208, 11.134, 18.353, 90.0, 90.0, 90.0], "fractional_sites": "Sr 0.2834 0.2500 0.4761; O 0.1876 0.0376 0.4483; O 0.0651 0.2500 0.4067; N 0.5314 0.2500 0.3412; N 0.2427 0.2500 0.6704; C 0.2785 0.9417 0.4337; C 0.0810 0.0376 0.3968; C 0.9904 0.1409 0.4137; C 0.5934 0.1419 0.3090; C 0.2328 0.1419 0.7176; B 0.3797 0.2500 0.3211; B 0.5559 0.2500 0.4265; B 0.3805 0.2500 0.6291; B 0.1253 0.2500 0.6134; H 0.2276 0.8543 0.4362; H 0.3541 0.9444 0.4761; H 0.3236 0.9530 0.3794; H 0.1218 0.0471 0.3412; H 0.0266 0.9520 0.4002; H 0.9084 0.1414 0.3743; H 0.9497 0.1336 0.4694; H 0.5787 0.1427 0.2496; H 0.5482 0.0611 0.3325; H 0.6992 0.1420 0.3206; H 0.3151 0.1406 0.7566; H 0.2375 0.0615 0.6831; H 0.1391 0.1431 0.7475; H 0.3300 0.1589 0.3472; H 0.3673 0.2500 0.2548; H 0.6735 0.2500 0.4391; H 0.4704 0.2500 0.6731; H 0.0195 0.2500 0.6451; H 0.5050 0.1585 0.4521; H 0.3860 0.1583 0.5909; H 0.1357 0.1591 0.5756"}, "gas": {"Sr(diglyme)(C2H12B2N)2": {"search": "The learned potential OrbMol-v2 relaxed 16 shaken starts, with any groups turned, and no other isomer tried. DFT relaxed the shape that it has in the crystal's start, and the potential's lowest. The second ended lower, by 2.5 kJ/mol.", "ligand_atoms_at_bonding_distance": "Sr has 4 B and 8 H and 3 O", "dipole_D": 6.74, "structure_Å": "Sr -0.243 -0.164 0.059; O 0.921 -1.293 -2.035; O 0.411 2.122 1.212; O 1.832 1.103 -0.953; N 1.003 -2.501 2.405; N -3.151 1.322 -1.268; C 0.961 -2.718 -2.180; C 0.103 2.296 2.603; C 2.116 -0.666 -2.511; C 1.711 2.619 0.871; C 1.974 0.829 -2.355; C 1.883 2.499 -0.624; C 1.551 -3.845 2.098; C 1.029 -2.313 3.877; C -4.202 0.670 -2.089; C -3.531 2.741 -1.056; B 1.916 -1.389 1.715; B -0.510 -2.421 1.899; B -3.070 0.583 0.148; B -1.764 1.255 -2.049; H 1.063 -2.989 -3.246; H 0.016 -3.110 -1.786; H 1.803 -3.142 -1.604; H 0.823 1.744 3.231; H 0.122 3.369 2.863; H -0.908 1.898 2.754; H 2.983 -1.032 -1.927; H 2.269 -0.912 -3.579; H 1.797 3.681 1.168; H 2.486 2.031 1.401; H 2.884 1.324 -2.745; H 1.091 1.207 -2.903; H 2.863 2.918 -0.922; H 1.076 3.039 -1.154; H 2.591 -3.915 2.451; H 1.529 -3.996 1.010; H 0.934 -4.619 2.580; H 0.618 -1.322 4.114; H 0.410 -3.083 4.364; H 2.065 -2.372 4.243; H -5.168 0.718 -1.563; H -3.928 -0.382 -2.243; H -4.276 1.171 -3.066; H -2.756 3.226 -0.449; H -3.607 3.256 -2.027; H -4.493 2.795 -0.524; H 1.886 -1.578 0.498; H 1.437 -0.287 1.996; H 3.062 -1.465 2.128; H -1.180 -3.284 2.434; H -4.153 0.624 0.704; H -1.856 1.808 -3.135; H -0.510 -2.588 0.671; H -0.945 -1.301 2.188; H -2.735 -0.588 -0.054; H -2.224 1.171 0.832; H -1.472 0.068 -2.201; H -0.918 1.833 -1.361"}}}, "run_times": ["r²SCAN single point on a molecule, to choose its spin, in VASP (58 atoms): 72 s on 16 vCPUs (Intel Xeon).", "rev-vdW-DF2 relaxation of a crystal and its cell in VASP (232 atoms): 1,136 s on 32 vCPUs (Intel Xeon).", "single points on a crystal, up to r²SCAN+rVV10, in VASP (232 atoms): 589 s on 32 vCPUs (Intel Xeon).", "single points on a crystal, up to PBE0, in VASP (232 atoms): 1,738 s on 32 vCPUs (Intel Xeon).", "rev-vdW-DF2 single point on a molecule in its crystal's shape, in VASP (58 atoms): 168 s on 16 vCPUs (AMD EPYC).", "a search of a molecule's shapes, with the learned potential OrbMol-v2 (58 atoms): 61 s on 8 vCPUs (Intel Xeon).", "rev-vdW-DF2 relaxation of a molecule in VASP, 2 runs (58 atoms): 729 to 862 s each on 16 vCPUs (AMD EPYC).", "single points on a molecule, up to r²SCAN+rVV10, in VASP (58 atoms): 464 s on 16 vCPUs (Intel Xeon).", "single points on a molecule, up to PBE0, in VASP (58 atoms): 625 s on 16 vCPUs (Intel Xeon)."]}